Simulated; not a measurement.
{"formula": "FrTcF8", "space_group": "P4/nmm", "property": "refractive index and optical absorption", "method": {"name": "r²SCAN by independent particles, moved to HSE06's gap, without excitons, local fields, phonons or spin–orbit coupling", "program": "dft", "known_error": "In our tests on 54 crystals with direct gaps over 1.2 eV, it missed the refractive index measured below the gap by 3% on average, while Abbe numbers were about a quarter too high, and absorption near the edge was often only half the measured."}, "notes": ["The onsets share the error of HSE06's gap. We have no test on such crystals, and in our tests on other compounds of early transition metals HSE06 was usually wider than the measured gap, mostly an edge of absorption, by 0.4 to 1.0 eV.", "The remaining notes are on the crystal's structure and ground state.", "Nearly all the compounds of Fr from which the hull is built are copies of like elements' compounds, so a missing competing phase is likelier than usual.", "The gap of a halide in r²SCAN is typically 25 to 35% too narrow, by our tests."], "caution": "Some of these results are doubtful; see the notes after them.", "values": {"refractive_index_at_long_wavelengths": 1.77, "electronic_permittivity": 3.13, "refractive_index_at_589_nm": 1.83, "refractive_index_at_589_nm_by_polarisation": {"across c": 1.83, "along c": 1.81}, "birefringence_at_long_wavelengths": 0.034, "birefringence_at_589_nm": 0.022, "abbe_number": null, "onset_of_direct_absorption_at_1_per_μm_eV": 3.03, "onset_above_band_gap_eV": 0.42, "onset_of_direct_absorption_at_10_per_μm_eV": 3.66, "direct_absorption_at_589_nm_per_μm": 0, "efficiency_of_an_ideal_solar_cell_0.5_μm_thick_by_direct_absorption_percent": 3.2}, "structure": {"origin_choice": 2, "cell": {"a": 8.024, "c": 5.091}, "sites": [["Fr", "2a", 0.75, 0.25, 0], ["Tc", "2c", 0.25, 0.25, 0.3813], ["F", "8i", 0.25, 0.0506, 0.5789], ["F", "8j", 0.1095, 0.1095, 0.177]], "relaxed_in": "r²SCAN", "starting_structure": "a guess, made by putting other elements into another crystal's structure, with its cell estimated from like compounds, by learned potentials and a fit to DFT's volumes"}, "ground_state": {"method": "r²SCAN", "program": "dft", "energy_above_hull_meV_per_atom": 0, "magnetic_order": "none"}, "notes_on_the_results": {"notes": ["Every transition is moved up by 1.37 eV, which makes the least direct gap 2.62 eV, as in HSE06. That is also its band gap, to within 0.02 eV.", "The transition across r²SCAN's least direct gap, at M, is forbidden or nearly so: its Kane energy 2|p|²/m is under 0.01 eV. The first transition at that point whose mean Kane energy is 1 eV or more lies 2.18 eV higher.", "Direct absorption that is under 1 per μm, but can still matter in a thick piece, begins at the least direct gap of 2.62 eV.", "Some polarisation reaches 1 per μm at 3.01 eV, and at 3.46 eV all of them do, a spread of 0.45 eV. By axis, it is first reached at 3.01 eV across c and 3.46 eV along c. In between, the strongest absorption falls back to 1.4 per μm, at 3.30 eV.", "Up to 10 eV, the mean ε₂, smoothed by 0.1 eV, has 6 peaks, of which the lowest in energy and the most prominent are 1.6 at 3.8 eV, 5.6 at 4.8 eV, 4.6 at 8.2 eV and 4.1 at 9.1 eV.", "The mean index rises by 0.0536 from 656 to 486 nm, for an Abbe number of 15.4, which doesn't count, since the crystal absorbs at or near those wavelengths.", "Sunlight (AM1.5G) offers 4.9 mA/cm² above the band gap of 2.61 eV, of which a film 500 nm thick on a mirror, with no reflection at its front, absorbs 1.5. With only the radiative loss of a perfect absorber with that gap, a film's efficiency would be 3.2%. That is as uncertain as the absorption near the edge.", "The shift exceeds the gap that it corrects, so the strength of the absorption near the edge is uncertain.", "Spin–orbit coupling, which is left out, narrows the least direct gap by 0.39 eV, and may move the onsets by as much. A solar cell's efficiency could be far from this one."]}, "run_times": {"this_property": ["HSE06 single point with band energies (20 atoms, 54 k-points, bands at 6 k-points): 26 s on 32 vCPUs (Intel Xeon).", "r²SCAN single point with independent-particle optics, 2 runs (20 atoms, 48 k-points): 37 s (1 k-point for the optics, 37 empty bands) and 12 min (77 empty bands, k·p interpolation between the k-points) on 4 vCPUs (Intel Xeon).", "Together these used 63 vCPU-minutes."]}}